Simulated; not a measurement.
{"formula": "CuCrHfS4", "space_group": "Cm", "property": "refractive index and optical absorption", "method": {"name": "r²SCAN by independent particles, moved to HSE06's gap, without excitons, local fields, phonons or spin–orbit coupling", "program": "dft", "known_error": "We have no test on magnets, and in our tests on 54 other crystals with direct gaps over 1.2 eV, it missed the refractive index measured below the gap by 3% on average."}, "notes": ["In a magnet one shift for all transitions is crude, and those within an ion's own shell, which colour many such crystals, are missing.", "HSE06 can open a false gap in a magnetic chalcogenide, pnictide or intermetallic compound of V, Cr, Fe, Co or Ni that is really a metal, or make a real gap far too wide: in one of our tests three times the measured one.", "The onsets share the error of HSE06's gap. In our tests on 44 magnetic insulators of 3d metals, HSE06 missed the measured gap, mostly an edge of absorption, by 0.7 eV on average, and was usually too wide.", "The remaining notes are on the crystal's structure and ground state.", "r²SCAN can choose the wrong magnetic order, or give one to a crystal that really has none."], "caution": "Some of these results are doubtful; see the notes after them.", "structure": {"cell": {"a": 12.552, "b": 3.58, "c": 6.156, "beta": 98.8}, "sites": [["Cu", "2a", 0, 0, 0], ["Cr", "2a", 0.2177, 0, 0.0653], ["Hf", "2a", 0.712, 0, 0.5598], ["S", "2a", 0.0974, 0, 0.7065], ["S", "2a", 0.3253, 0, 0.4253], ["S", "2a", 0.5968, 0, 0.1838], ["S", "2a", 0.8229, 0, -0.0543]], "relaxed_in": "r²SCAN", "starting_structure": "a calculated one from the Materials Project"}, "values": {"refractive_index_at_long_wavelengths": 2.93, "electronic_permittivity": 8.57, "refractive_index_at_589_nm": 3.83, "refractive_index_at_589_nm_by_polarisation": {"at 46° from c": 3.36, "at 37° from a": 3.94, "along b": 4.14}, "birefringence_at_long_wavelengths": 0.195, "birefringence_at_589_nm": 0.781, "abbe_number": null, "onset_of_direct_absorption_at_1_per_μm_eV": 2.04, "onset_above_band_gap_eV": 0.42, "onset_of_direct_absorption_at_10_per_μm_eV": 2.19, "direct_absorption_at_589_nm_per_μm": 4.9, "efficiency_of_an_ideal_solar_cell_0.5_μm_thick_by_direct_absorption_percent": 19.2}, "ground_state": {"method": "r²SCAN", "program": "dft", "energy_above_hull_meV_per_atom": 53, "magnetic_order": "antiferromagnetic"}, "notes_on_the_results": {"notes": ["Every transition is moved up by 0.72 eV, which makes the least direct gap 1.82 eV, as in HSE06. The band gap in HSE06 is 1.62 eV, and without phonons nothing is absorbed between the two.", "The transition across r²SCAN's least direct gap is weak: its Kane energy 2|p|²/m is 0.12 eV, as a mean over polarisations. The first transition at that point whose mean Kane energy is 1 eV or more lies 1.20 eV higher.", "Some polarisation reaches 1 per μm at 1.84 eV, and at 2.06 eV all of them do, a spread of 0.22 eV. The first polarisation lies at 18° from a and the last at 43° from c, 74° apart. In between, the strongest absorption falls back to 1.8 per μm, at 2.02 eV.", "Up to 9 eV, the mean ε₂, smoothed by 0.1 eV, has peaks of 9.3 at 3.2 eV, 8.0 at 4.5 eV and 6.9 at 6.2 eV.", "Light of 589 nm lies above the direct gap, so the index there is the real part of a complex one, which we haven't tested and which can change fast with the wavelength. The mean index rises by 0.2196 from 656 to 486 nm, for an Abbe number of 12.9, which doesn't count, since the crystal absorbs at or near those wavelengths.", "Sunlight (AM1.5G) offers 24.9 mA/cm² above the band gap of 1.62 eV, of which a film 500 nm thick on a mirror, with no reflection at its front, absorbs 16.0 by direct transitions. With only the radiative loss of a perfect absorber with that gap, a film's efficiency would be 19.2%.", "The remaining notes are on the crystal's structure and ground state.", "The crystal's relaxation moved far from the starting structure.", "The crystal lies 53 meV per atom above another structure of this formula, one from the Materials Project in space group Imma.", "Without a U, the gap in r²SCAN of a compound with moments on an open d shell can be several times too narrow."]}, "run_times": {"this_property": ["HSE06 single point with band energies (14 atoms, 36 k-points, bands at 4 k-points, spin-polarised): 73 s on 16 vCPUs (AMD EPYC).", "r²SCAN single point with independent-particle optics (14 atoms, 135 k-points, 157 bands, k·p interpolation between the k-points, spin-polarised): 2.7 min on 16 vCPUs (Intel Xeon).", "r²SCAN single point with independent-particle optics (14 atoms, 135 k-points, 1 k-point for the optics, 40 empty bands, spin-polarised): 67 s on 16 vCPUs (AMD EPYC).", "Together these used 81 vCPU-minutes."]}}